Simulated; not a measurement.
{"formula": "Ca3(BO3)As", "space_group": "P6_3/mmc", "property": "spin–orbit splittings at the band edges", "method": {"name": "r²SCAN with spin–orbit coupling", "program": "dft", "known_error": "In our tests on 11 semiconductors with no atom heavier than tellurium, r²SCAN's split-off energies were typically 5% under the measured ones (in Carrier and Wei, arXiv:cond-mat/0403409), while its gaps are usually too narrow, and its spin splittings have had only one test against measurement (Sakano et al., arXiv:1205.3005)."}, "notes": ["The bands, and so the gap, were made self-consistent with spin–orbit coupling, with no atom moved.", "The crystal has an inversion, which with time reversal keeps every level twofold, so no band's spins are split.", "The remaining notes are on the crystal's structure and ground state.", "The gap in r²SCAN is typically 20 to 30% too narrow, by our tests."], "structure": {"cell": {"a": 5.072, "c": 12.116}, "sites": [["Ca", "2b", 0, 0, 0.25], ["Ca", "4f", "1/3", "2/3", 0.6057], ["B", "2c", "1/3", "2/3", 0.25], ["As", "2a", 0, 0, 0], ["O", "6h", 0.4891, 0.9782, 0.25]], "relaxed_in": "r²SCAN", "starting_structure": "a calculated one, made by putting other elements into a structure from the Materials Project or the Crystallography Open Database and relaxing it with the learned potential PET-OMat"}, "values": {"r²SCAN_gap_without_the_coupling_eV": 2.85, "r²SCAN_gap_with_the_coupling_eV": 2.79, "valence_top_at": "Γ", "conduction_bottom_at": "Γ", "valence_spin_splitting_meV": 0, "valence_spin_splitting_coefficient_α_eV_Å": 0, "conduction_spin_splitting_meV": 0, "conduction_spin_splitting_coefficient_α_eV_Å": 0}, "ground_state": {"method": "r²SCAN", "program": "dft", "energy_above_hull_meV_per_atom": 0, "magnetic_order": "none"}, "notes_on_the_results": {"notes": ["Without the coupling, neither edge is a threefold level that lies clear of the other bands, so no split-off energy is given."]}, "run_times": {"this_property": ["r²SCAN+SOC single point with band energies (16 atoms, 50 k-points, with a search for the band edges over many further k-points): 14 s on 16 vCPUs (AMD EPYC)."]}}